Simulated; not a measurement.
{"formula": "Ge4Se3S", "space_group": "P-1", "property": "a dopant's or impurity's charge states, levels and formation energy", "of": {"defect": "In on Ge's site", "site": ["Ge", "2i", 0.2437, 0.8702, 0.3798]}, "series": ["Guests on Ge's site in Ge4Se3S (P-1)", "In on Ge's site in different crystals"], "results": {"r²SCAN+rVV10": {"method": {"name": "r²SCAN+rVV10 supercell at one k-point, searched from several starting structures in PBEsol, corrected for its size, and set against HSE06's band edges, with the energies of the states that are stable or nearly so from a larger supercell of 144 atoms at four k-points", "program": "VASP 6.6.1 for the supercells and the alignment of the band edges, and our DFT code for the host's permittivities, gap in HSE06 and competing phases, with our own scripts for the search, the relaxations and the size correction", "known_error": "As it's run here, 23 levels of single acceptors were 0.20 eV from measured ones on average, or 48% of their mean depth, and mostly too deep. It gave no value for 1 more, which may be the harder ones. The tests of the method as it's run here weren't blind: the calculation, and our rules for which values count, were refined after results on those cases had been seen, though nothing was fitted to them. With earlier builds and no larger supercell, a blind test missed our pass mark on 15 acceptors, whose depths were 0.20 eV from measured ones on average (75% of the mean depth), and mostly too large. Formation energies were checked only for 8 interstitial 3d metals in Si, and were 0.43 eV (16%) from measured ones on average, and mostly too low.", "formation_energies": "They are VASP's, all raised by 0.01 eV, which is our DFT code's difference from it on single points at a charge of −1, each with its own elements. That is because VASP's PAW files here are lighter."}, "values": {"host_band_gap_in_HSE06_eV": 1.46, "stable_charges": [0, -1], "further_charges_may_be_stable": true, "transition_levels": [{"charges": "0/-1", "above_valence_band_eV": 0.49, "below_conduction_band_eV": 0.96}], "formation_energy_with_fermi_level_at_valence_band_top_eV": {"0": 0.91, "-1": 1.4}, "formation_energy_with_fermi_level_in_mid_gap_eV": 0.68, "growth_for_these_energies": {"favours_the_defect": "most", "chemical_potentials_from_elements_at_0_K_eV": {"In": -1.13, "Ge": 0.0}, "in_equilibrium_with": ["the phases into which the crystal would decompose, in its place", "elemental Ge", "solid GeSe from Alexandria", "solid InGeSe₃ from OQMD"]}, "unpaired_electrons": {"0": 1, "-1": 0}, "capture_of_a_carrier": {"check_of_the_relaxation_energy": {"method": "r²SCAN+rVV10 in VASP, on its own structures, corrected for each cell's size", "in_the_first_supercell_at_one_k_point_eV": 0.22, "in_144_atoms_with_four_k_points_eV": 0.22}, "charge_before": 0, "captures": "electron", "zero_phonon_line_eV": 0.96, "relaxation_energy_eV": 0.22, "mean_phonon_energy_meV": 22, "huang_rhys_factor": 9.9, "classical_barrier_to_nonradiative_capture_eV": 0.64, "emission_peak_if_radiative_eV": 0.74, "emission_width_at_300_K_eV": 0.26}}, "bader_charges": {"method": "Bader's partition of r²SCAN+rVV10's density in our DFT code, on VASP's structures and spins, in units of e. They are usually much smaller than formal charges.", "by_the_cell's_charge": {"0": {"guest": 0.89, "atom_that_it_replaces": 0.75, "nearest_neighbours": [{"element": "Ge", "count": 2, "mean_charge": 0.7, "in_the_perfect_crystal": 0.74}, {"element": "Se", "count": 3, "mean_charge": -0.71, "in_the_perfect_crystal": -0.68}, {"element": "S", "count": 2, "mean_charge": -0.89, "in_the_perfect_crystal": -0.86}]}, "−1": {"guest": 0.69, "atom_that_it_replaces": 0.75, "nearest_neighbours": [{"element": "Ge", "count": 2, "mean_charge": 0.68, "in_the_perfect_crystal": 0.74}, {"element": "Se", "count": 3, "mean_charge": -0.74, "in_the_perfect_crystal": -0.68}, {"element": "S", "count": 2, "mean_charge": -0.9, "in_the_perfect_crystal": -0.86}]}}}, "second_code": {"method": "Our DFT code repeated the stable states in r²SCAN+rVV10 as single points on VASP's structures and spins, with its own PAW files and its own energies of the elements. It then searched each for a lower electronic state, with the spin free and the atoms held. The structures, the band edges, any change in a larger supercell and any hydrogen-like estimate are taken from the first calculation, so those aren't checked.", "levels_above_valence_band": {"(0/−1)": {"VASP_eV": 0.49, "dft_eV": 0.51, "difference_as_percent_of_the_gap": 1.0}}, "formation_energy_from_the_elements_in_mid_gap": {"VASP_eV": -0.46, "dft_eV": -0.46, "difference_as_percent": 1.3}, "search_by_charge": {"0": "It found no state more than 0.05 eV lower.", "−1": "It found no state more than 0.05 eV lower."}}}, "HSE06": {"method": {"name": "HSE06 supercell at one k-point, with the atoms relaxed from where r²SCAN+rVV10 left them after a search in PBEsol, and corrected for its size, with r²SCAN+rVV10's changes of energy in a larger supercell of 144 atoms at four k-points", "program": "Our DFT code, after the semilocal runs in VASP 6.6.1, with our own scripts for the search, the relaxations and the size correction", "known_error": "As it's run here, 22 levels of single acceptors were 0.12 eV from measured ones on average, or 29% of their mean depth. It gave no value for 2 more, which may be the harder ones. The tests of the method as it's run here weren't blind: the calculation, and our rules for which values count, were refined after results on those cases had been seen, though nothing was fitted to them."}, "values": {"host_band_gap_eV": 1.47, "stable_charges": [1, 0, -1], "transition_levels": [{"charges": "+1/0", "above_valence_band_eV": 0.34, "below_conduction_band_eV": 1.12}, {"charges": "0/-1", "above_valence_band_eV": 0.51, "below_conduction_band_eV": 0.95}], "capture_of_a_carrier": {"check_of_the_relaxation_energy": {"method": "r²SCAN+rVV10 in VASP, on its own structures, corrected for each cell's size", "in_the_first_supercell_at_one_k_point_eV": 0.22, "in_144_atoms_with_four_k_points_eV": 0.22}, "charge_before": 0, "captures": "electron", "zero_phonon_line_eV": 0.95, "relaxation_energy_eV": 0.26, "mean_phonon_energy_meV": 22, "huang_rhys_factor": 11.6, "classical_barrier_to_nonradiative_capture_eV": 0.46, "emission_peak_if_radiative_eV": 0.69, "emission_width_at_300_K_eV": 0.28}}}, "DD-RSH-CAM": {"method": {"name": "DD-RSH-CAM supercell at one k-point, with the atoms relaxed from where r²SCAN+rVV10 left them after a search in PBEsol, and corrected for its size, with r²SCAN+rVV10's changes of energy in a larger supercell of 144 atoms at four k-points", "program": "Our DFT code, after the semilocal runs in VASP 6.6.1, with our own scripts for the search, the relaxations and the size correction", "known_error": "As it's run here, 20 levels of single acceptors were 0.53 eV from measured ones on average, or 122% of their mean depth, and mostly too deep. We count that as a miss. It gave no value for 4 more, which may be the harder ones. The tests of the method as it's run here weren't blind: the calculation, and our rules for which values count, were refined after results on those cases had been seen, though nothing was fitted to them."}, "values": {"host_band_gap_eV": 1.41, "stable_charges": [1, 0, -1], "transition_levels": [{"charges": "+1/0", "above_valence_band_eV": 0.37, "below_conduction_band_eV": 1.04}, {"charges": "0/-1", "above_valence_band_eV": 0.5, "below_conduction_band_eV": 0.91}], "capture_of_a_carrier": {"check_of_the_relaxation_energy": {"method": "r²SCAN+rVV10 in VASP, on its own structures, corrected for each cell's size", "in_the_first_supercell_at_one_k_point_eV": 0.22, "in_144_atoms_with_four_k_points_eV": 0.22}, "charge_before": 0, "captures": "electron", "zero_phonon_line_eV": 0.91, "relaxation_energy_eV": 0.23, "mean_phonon_energy_meV": 22, "huang_rhys_factor": 10.4, "classical_barrier_to_nonradiative_capture_eV": 0.51, "emission_peak_if_radiative_eV": 0.68, "emission_width_at_300_K_eV": 0.26}}}}, "agreement": "The functionals r²SCAN+rVV10, HSE06 and DD-RSH-CAM agree that this defect can turn negative (an acceptor level), but not on whether it can also turn positive (a donor level): in r²SCAN+rVV10 it is stable at a charge of 0 and −1; in HSE06 and DD-RSH-CAM at +1, 0 and −1. A level counts here however deep it is, and needn't dope the crystal. In r²SCAN+rVV10 a state at a disputed charge isn't counted, so that difference may not be real. Further charges may be stable in r²SCAN+rVV10. Of the levels that can be compared, (+1/0) differs most: HSE06 and DD-RSH-CAM put it 23% and 26% of the way up their gaps, and differ by 3% of the gap. These results aren't independent: the hybrids start from r²SCAN+rVV10's structures and spins, or from each other's, and try no other charge, and r²SCAN+rVV10 takes HSE06's band edges.", "formation_energy_from_the_elements_in_mid_gap": {"about": "The guest comes from its element at 0 K, and any atom that it replaces returns to its own, so no compound limits their chemical potentials. The Fermi level is in the middle of HSE06's gap, and each method has its own lowest charge there. The elements have r²SCAN's structures and magnetic orders in each method, but for weak moments and moves worth under 0.05 eV, and any change that r²SCAN found in a larger supercell is added in each. Unless it's noted otherwise, the r²SCAN and rev-vdW-DF2 values are VASP's, shifted by our DFT code's difference from it on single points in r²SCAN. The HSE06 value comes from the same code and supercells as its levels, with no dispersion forces. The rev-vdW-DF2 value comes from single points in VASP on r²SCAN's structures and spins, at each charge within 0.5 eV of the lowest in r²SCAN. HSE06's and rev-vdW-DF2's formation energies haven't been checked against measurements.", "r²SCAN+rVV10": {"program": "VASP, shifted towards our DFT code", "charge": -1, "energy_eV": -0.46}, "HSE06": {"program": "our DFT code", "charge": -1, "energy_eV": -0.29, "by_charge_with_fermi_level_at_valence_band_top_eV": {"+1": -0.41, "0": -0.07, "−1": 0.44}}, "rev-vdW-DF2": {"program": "VASP, shifted towards our DFT code", "charge": -1, "energy_eV": -0.15}, "agreement": {"on_the_sign": "they agree", "spread_eV": 0.31, "spread_as_percent_of_the_mean_size": 103}}, "explaining_quantities": {"about": "These are for the first supercell, and the charges that came out stable, except those whose energy is only an estimate. Each functional relaxes from the last one's structure, and stops once it's predicted to gain under 8 meV more (16 in r²SCAN, after its first step), so distances may be a few hundredths of an Å off its own minimum, or still the last one's. One k-point can split bonds that should be equal, by as much as 6% for a soft centre in a narrow gap, and so a splitting of that size doesn't show a real distortion. A guest's move off its site may be false too. Orbitals are Kohn–Sham ones at the supercell's one k-point, which misses the band edges, and count from that functional's own valence-band top with no correction for the cell's charge, so they aren't transition levels. The nearest atoms needn't all be bonded.", "host_band_edges_on_r²SCAN+rVV10's_structure_with_the_mean_potentials_aligned": {"r²SCAN+rVV10": {"valence_band_top_eV": 0.0, "conduction_band_bottom_eV": 1.1}, "HSE06": {"valence_band_top_eV": -0.16, "conduction_band_bottom_eV": 1.3}}, "host_static_permittivity_in_r²SCAN_principal_values": [17.0, 17.6, 21.9], "r²SCAN+rVV10": {"moments_and_shares": "within VASP's atomic spheres", "nearest_atoms_of_the_replaced_atom_Å": {"S": [2.44], "Se": [2.56, 2.58]}, "by_charge": {"0": {"nearest_atoms_Å": {"S": [2.66], "Se": [2.73, 2.78], "Ge": [3.2, 3.24]}, "guest_off_its_site_Å": 0.22, "largest_move_of_a_host_atom_Å": 0.15, "the_cell's_moment_μB": 1, "moment_on_the_guest_μB": 0.2, "highest_filled_orbital": {"eV": 0.03, "percent_on_the_guest": 18}, "lowest_empty_orbital": {"eV": 0.34, "percent_on_the_guest": 28}}, "-1": {"nearest_atoms_Å": {"S": [2.77, 3.26], "Se": [2.83, 2.91, 3.41], "Ge": [3.09, 3.12]}, "guest_off_its_site_Å": 0.36, "largest_move_of_a_host_atom_Å": 0.21, "the_cell's_moment_μB": 0, "highest_filled_orbital": {"eV": 0.08, "percent_on_the_guest": 22}, "lowest_empty_orbital": {"eV": 1.27, "percent_on_the_guest": 1}}}}, "HSE06": {"moments_and_shares": "Hirshfeld's and Voronoi's, in our DFT code", "nearest_atoms_of_the_replaced_atom_Å": {"S": [2.43], "Se": [2.56, 2.56]}, "by_charge": {"+1": {"nearest_atoms_Å": {"S": [2.55], "Se": [2.65, 2.7]}, "guest_off_its_site_Å": 0.12, "largest_move_of_a_host_atom_Å": 0.17, "the_cell's_moment_μB": 0, "highest_filled_orbital": {"eV": -0.19, "percent_on_the_guest": 0}, "lowest_empty_orbital": {"eV": 0.57, "percent_on_the_guest": 24}}, "0": {"nearest_atoms_Å": {"S": [2.63], "Se": [2.72, 2.77], "Ge": [3.24]}, "guest_off_its_site_Å": 0.19, "largest_move_of_a_host_atom_Å": 0.17, "the_cell's_moment_μB": 1, "moment_on_the_guest_μB": 0.3, "highest_filled_orbital": {"eV": 0.06, "percent_on_the_guest": 17}, "lowest_empty_orbital": {"eV": 0.69, "percent_on_the_guest": 27}}, "-1": {"nearest_atoms_Å": {"S": [2.78, 3.29], "Se": [2.83, 2.92, 3.41], "Ge": [3.13, 3.16]}, "guest_off_its_site_Å": 0.35, "largest_move_of_a_host_atom_Å": 0.22, "the_cell's_moment_μB": 0, "highest_filled_orbital": {"eV": 0.1, "percent_on_the_guest": 19}, "lowest_empty_orbital": {"eV": 1.64, "percent_on_the_guest": 1}}}}, "DD-RSH-CAM": {"moments_and_shares": "Hirshfeld's and Voronoi's, in our DFT code", "nearest_atoms_of_the_replaced_atom_Å": {"S": [2.44], "Se": [2.56, 2.57]}, "by_charge": {"+1": {"nearest_atoms_Å": {"S": [2.57], "Se": [2.68, 2.72], "Ge": [3.2]}, "guest_off_its_site_Å": 0.14, "largest_move_of_a_host_atom_Å": 0.17, "the_cell's_moment_μB": 0, "highest_filled_orbital": {"eV": -0.17, "percent_on_the_guest": 0}, "lowest_empty_orbital": {"eV": 0.58, "percent_on_the_guest": 22}}, "0": {"nearest_atoms_Å": {"S": [2.65], "Se": [2.73, 2.79], "Ge": [3.21, 3.27]}, "guest_off_its_site_Å": 0.21, "largest_move_of_a_host_atom_Å": 0.17, "the_cell's_moment_μB": 1, "moment_on_the_guest_μB": 0.27, "highest_filled_orbital": {"eV": 0.07, "percent_on_the_guest": 17}, "lowest_empty_orbital": {"eV": 0.67, "percent_on_the_guest": 25}}, "-1": {"nearest_atoms_Å": {"S": [2.77, 3.28], "Se": [2.83, 2.93, 3.41], "Ge": [3.13, 3.15]}, "guest_off_its_site_Å": 0.34, "largest_move_of_a_host_atom_Å": 0.22, "the_cell's_moment_μB": 0, "highest_filled_orbital": {"eV": 0.09, "percent_on_the_guest": 19}, "lowest_empty_orbital": {"eV": 1.59, "percent_on_the_guest": 1}}}}}, "structure": {"host": {"relaxed_in": "r²SCAN+rVV10", "relaxed_by": "our DFT code", "cell": {"a": 5.879, "b": 5.879, "c": 11.485, "alpha": 101.76, "beta": 102.22, "gamma": 100.71}, "sites": [["Ge", "2i", 0.1277, 0.246, 0.1248], ["Ge", "2i", 0.2418, 0.616, 0.6208], ["Ge", "2i", 0.2437, 0.8702, 0.3798], ["Ge", "2i", 0.3627, 0.2547, 0.8678], ["Se", "2i", 0.2075, 0.697, 0.1512], ["Se", "2i", 0.2975, 0.8064, 0.8498], ["Se", "2i", 0.3033, 0.2989, 0.3545], ["S", "2i", 0.1889, 0.2112, 0.6502]], "starting_structure": "an ordered model of a disordered alloy, made by putting other elements into a structure from the Materials Project or the Crystallography Open Database and relaxing it with the learned potential PET-OMat"}, "defect_in_r²SCAN+rVV10": {"supercell_vectors_Å": [[-11.759, 0.017, -0.021], [3.539, -2.952, -10.849], [-3.71, -11.548, 0.007]], "the_16_nearest_atoms_from_the_guest_by_charge_Å": {"0": [["S", -2.59, -0.38, -0.48], ["Se", -0.08, 2.69, -0.46], ["Se", 0.47, -0.33, -2.72], ["Ge", -0.39, -2.09, 2.39], ["Ge", 2.04, 0.8, 2.38], ["S", -1.47, 1.26, 2.72], ["Se", 0.96, -3.15, -0.57], ["S", 3.38, -0.35, -0.58], ["Ge", -2.44, -2.75, -0.2], ["Se", 2.12, -1.72, 2.72], ["Ge", 2.41, 3.06, -0.21], ["Ge", -2.9, -0.03, -2.84], ["Ge", -0.52, 2.9, -2.96], ["Ge", 2.96, 0.02, -2.98], ["Ge", 0.5, -2.82, -3.1], ["Ge", 3.47, -2.75, -0.21]], "-1": [["S", -2.67, -0.34, -0.68], ["Se", -0.14, 2.75, -0.63], ["Se", 0.43, -0.33, -2.86], ["Ge", -0.4, -2.15, 2.19], ["Ge", 2.05, 0.78, 2.22], ["S", -1.51, 1.27, 2.59], ["Se", 0.96, -3.21, -0.64], ["S", 3.42, -0.39, -0.7], ["Ge", -2.5, -2.69, -0.35], ["Se", 2.1, -1.74, 2.57], ["Ge", 2.35, 3.08, -0.34], ["Ge", -2.93, -0.03, -3.02], ["Ge", 2.92, -0.01, -3.08], ["Ge", 0.5, -2.82, -3.17], ["Ge", -0.53, 2.92, -3.11], ["Ge", 3.47, -2.79, -0.35]]}}}, "notes": {"on all the methods": ["Charges from +1 to −1 were calculated, in a supercell of 64 atoms whose images lie 11.8 Å apart. There, at one mean-value k-point, away from Γ, VASP relaxed 50 defect structures with PBEsol, and then, with r²SCAN+rVV10, the best at each charge that the defect held. A relaxation stops, often at its first step in the second functional, once it is predicted to gain under 4 meV more in the first or 8 meV in the second (16 after its first step), and that gain is counted. One that runs out of steps may have up to 50 meV left. The size correction (after Kumagai and Oba) uses a static permittivity of 17 to 22 by axis. Of the structures in PBEsol, 12 began from random distortions on the reported site, at charges of +1, 0 and −1. Where PBEsol left other forms near the best there, the lowest few were relaxed in r²SCAN+rVV10 too. That stage found no clearly lower state that is counted. Since the first supercell's size can decide between close structures, two more of them, at a charge of +1, were relaxed in r²SCAN+rVV10 in a larger one too. No clearly lower state came of that. Each of three sites of Ge had its own search through the charges. The numbers here are for the site Ge3, on which the defect costs least in r²SCAN+rVV10, to within 0.05 eV, at a charge of 0. Of the four sites that Ge has, only three were calculated.", "The levels on the other sites are only for information, and are from r²SCAN+rVV10's energies in the first supercell, counted from HSE06's valence-band top. On Ge2 it costs 0.02 eV more in mid-gap, and has (0/−1) at 0.50 eV. On Ge1 it costs 0.15 eV more in mid-gap, and has (0/−1) at 0.40 eV.", "Only the nearest neighbours are listed, so longer bonds may be left out.", "An element's sites are numbered in the order in which the structure lists them.", "Every value leaves out spin–orbit coupling, which in r²SCAN+rVV10 hardly changes the host's gap.", "The host was relaxed with its symmetry kept. On a coarser k-mesh that both codes took, VASP's gap with the supercell's PAW files differs from our DFT code's in HSE06 by −0.006 eV (−0.4%), and in DD-RSH-CAM by +0.026 eV (+1.8%).", "DD-RSH-CAM's share of exact exchange comes from the electronic permittivity in r²SCAN, and wasn't made self-consistent. Fitted to the screening in the random-phase approximation on r²SCAN's bands, its inverse range is 1.24 Å⁻¹.", "The search can still miss a lower structure. In 91 settled defects of a random sample, twelve further random starting structures at each charge that they held lowered the least energy at some Fermi level by over 0.1 eV in 11, in r²SCAN's first supercell. The median of those falls was 0.4 eV (17% of the gap), and the largest 1.9 eV. Counting unstable charges too, 27 of 424 states fell by over 0.1 eV. This record's values include no such further random structures.", "To scale any error here, 0.1 eV is 6.9% of this crystal's gap in HSE06. The tests and other runs of ours that the methods' notes cite mostly used earlier builds of the programs."], "on r²SCAN+rVV10": ["Aligned by the mean electrostatic potential, HSE06's valence-band top lies 0.16 eV below r²SCAN+rVV10's, and its conduction-band bottom 0.19 eV above r²SCAN+rVV10's, whose gap is 1.10 eV with the supercell's settings. Unless it is said below, a deep level stays put while those edges move, so its depth changes by that edge's shift.", "With r²SCAN+rVV10, VASP also relaxed the states that are stable or nearly so in a larger supercell, of 144 atoms whose images lie 15.6 Å apart, and corrected them likewise. That changed their energies by −0.16 eV at +1, −0.03 eV at 0 and +0.03 eV at −1. In that cell they and the perfect crystal were last relaxed with four k-points in place of one, which by itself changed their energies by up to 0.02 eV, except that a state with a trapped or a widely spread carrier kept one, and takes that change from a state without it. The results include those changes, while the structures and the relaxation that follows a capture are the first cell's. Any other charge takes the change of the nearest one that was repeated. Counting from the valence-band top, the first cell alone gave (0/−1) at 0.43 eV.", "It isn't clear whether one of its orbitals shifts with a band edge from r²SCAN to HSE06, which leaves its donor level (between 1.13 and 1.46 eV below the conduction-band bottom) unsettled.", "At a charge of −1, it has 2 S at 2.77 to 3.26 Å, 3 Se at 2.83 to 3.41 Å and 2 Ge at 3.09 to 3.12 Å, where Ge had 2 S at 2.43 to 3.45 Å and 3 Se at 2.56 to 3.40 Å, and lies 0.4 Å off the site. At a charge of 0, with one unpaired electron and 30% of the atoms' spin on one In, it has 2 S at 2.66 to 3.35 Å, 3 Se at 2.73 to 3.35 Å and 2 Ge at 3.20 to 3.24 Å, where Ge had 2 S at 2.43 to 3.45 Å and 3 Se at 2.56 to 3.40 Å.", "These energies put the crystal 31 meV per atom above its competing phases of other formulas, so it is taken as level with them, which narrows the chemical potentials' range or fixes them.", "At a charge of 0 the defect can capture an electron from the conduction-band bottom, which frees 0.96 eV. The atoms then move, by 3.5 amu^½ Å in mass-weighted distance, and give 0.22 eV to phonons, so the emission peaks at 0.74 eV. Of that relaxation, 0.05 eV is the correction for the cell's size, mostly for the ions' polarisation beyond it. The motion and its forces are only those within the cell. By the forces that set off that motion, the phonons' mean energy is 22 meV, and so the Huang–Rhys factor is 9.9. That makes the band 0.16 eV wide at half its height in the cold, and 0.26 eV at 300 K. The two states' parabolas cross 0.64 eV up, which is the classical barrier to capture without light. Any error in HSE06's gap passes into these energies. Stiff modes rule the phonons' mean energy, so the Huang–Rhys factor is a lower bound. In our tests of an earlier version of this method in GaN, emission peaks were 0.15 to 0.9 eV too low, or 4 to 26% of its gap.", "These further numbers aren't settled. A state at a charge of +1 isn't counted, since a carrier is too loosely held for this method to be trusted on its energy. If it is counted, then by r²SCAN+rVV10's own states, at +1, 0 and −1, (+1/0) lies 0.01 eV above the valence-band top. A carrier in a wide orbital is counted from its band edge there, and moves with it from r²SCAN to HSE06. The energy of so spread a hole depends on the cell. At its one k-point, the perfect crystal's highest filled level lies 0.16 eV below the valence-band top.", "With the Fermi level less than 0.05 eV below the conduction-band bottom its energy is below zero, so it would form until it had pushed the Fermi level back.", "The chemical potentials rest on energies at 0 K in r²SCAN+rVV10, by our DFT code, of the elements, the host and any competing phases, each relaxed within its symmetry and searched for lower magnetic states in small cells. Those phases were picked from lists of known and predicted crystals by earlier calculations and learned potentials' estimates, so one may have been missed. Unmeasured cells that seem to be only the host with a little of the guest weren't counted.", "The potentials depend on a compound of which our lists have no measured structure. If it isn't really so stable, the defect would usually cost less."], "on HSE06": ["Our DFT code then relaxed the perfect cell and three of the defect's structures in HSE06, on the same lattice but without dispersion forces. The perfect cell's atoms moved by up to 0.02 Å, which gained 0.02 eV, and the defect's structures were given the same moves beforehand. The valence-band top and the gap of 1.47 eV are HSE06's by our DFT code for the crystal's own cell, whose atoms were relaxed likewise, but on a k-mesh and with its symmetry kept. That widened the gap by 0.01 eV.", "At each structure's end our DFT code searched for a lower electronic state, with the net spin free. The atoms were held in that search, so it can miss a state that is lower only once they have moved. For the states that count it found none more than 0.03 eV lower.", "With r²SCAN+rVV10, VASP also relaxed the states that are stable or nearly so in a larger supercell, of 144 atoms whose images lie 15.6 Å apart, and corrected them likewise. That changed their energies by −0.16 eV at +1, −0.03 eV at 0 and +0.03 eV at −1. In that cell they and the perfect crystal were last relaxed with four k-points in place of one, which by itself changed their energies by up to 0.02 eV, except that a state with a trapped or a widely spread carrier kept one, and takes that change from a state without it. HSE06 wasn't run in that cell, and its energies at those charges are given the same changes. Any other charge takes the change of the nearest one that was repeated.", "As the Fermi level rises through the gap, the defect's charge goes from +1 to 0, then −1. (+1/0) lies 0.34 eV above the valence-band top and 1.12 eV below the conduction-band bottom. (0/−1) lies 0.51 eV above the valence-band top and 0.95 eV below the conduction-band bottom.", "Counting from the valence-band top, the study from r²SCAN+rVV10's energies, in HSE06's gap of 1.46 eV on r²SCAN's structure, has (0/−1) at 0.49 eV.", "At a charge of −1, it has 2 S at 2.78 to 3.29 Å, 3 Se at 2.83 to 3.41 Å and 2 Ge at 3.13 to 3.16 Å, where Ge had 2 S at 2.43 to 3.46 Å and 3 Se at 2.55 to 3.41 Å, and lies 0.4 Å off the site. At a charge of 0, with one unpaired electron and 30% of the atoms' spin on one In, it has 1 S at 2.63 Å and 2 Se at 2.72 to 2.77 Å, where Ge had 1 S at 2.43 Å and 2 Se at 2.56 Å. At a charge of +1, it has 1 S at 2.55 Å and 2 Se at 2.65 to 2.70 Å, where Ge had 1 S at 2.43 Å and 2 Se at 2.56 Å.", "The defect's own relaxation in HSE06 gained 0.03 eV at +1, 0.02 eV at 0 and 0.02 eV at −1.", "At a charge of 0 the defect can capture an electron from the conduction-band bottom, which frees 0.95 eV. The atoms then move, by 3.4 amu^½ Å in mass-weighted distance, and give 0.26 eV to phonons, so the emission peaks at 0.69 eV. Of that relaxation, 0.06 eV is the correction for the cell's size, mostly for the ions' polarisation beyond it. The motion and its forces are only those within the cell. By the forces that set off that motion, the phonons' mean energy is 22 meV, and so the Huang–Rhys factor is 12. That makes the band 0.18 eV wide at half its height in the cold, and 0.28 eV at 300 K. The two states' parabolas cross 0.46 eV up, which is the classical barrier to capture without light. Any error in HSE06's gap passes into these energies. Stiff modes rule the phonons' mean energy, so the Huang–Rhys factor is a lower bound. This hybrid's light, as it's calculated here, wasn't checked against measurement.", "The charge 0 is stable by only 0.08 eV, which is within this method's error, so it may not be stable at all."], "on DD-RSH-CAM": ["Our DFT code then relaxed the perfect cell and three of the defect's structures in DD-RSH-CAM, on the same lattice but without dispersion forces. The perfect cell's atoms moved by up to 0.02 Å, which gained 0.01 eV, and the defect's structures were given the same moves beforehand. The valence-band top and the gap of 1.41 eV are DD-RSH-CAM's by our DFT code for the crystal's own cell, whose atoms were relaxed likewise, but on a k-mesh and with its symmetry kept. That hardly changed the gap. DD-RSH-CAM's share of exact exchange falls from 100% at short range to 8% at long range, which is the inverse of the crystal's electronic permittivity, and is half way between at 0.4 Å.", "At each structure's end our DFT code searched for a lower electronic state, with the net spin free. The atoms were held in that search, so it can miss a state that is lower only once they have moved. For the states that count it found none more than 0.03 eV lower.", "With r²SCAN+rVV10, VASP also relaxed the states that are stable or nearly so in a larger supercell, of 144 atoms whose images lie 15.6 Å apart, and corrected them likewise. That changed their energies by −0.16 eV at +1, −0.03 eV at 0 and +0.03 eV at −1. In that cell they and the perfect crystal were last relaxed with four k-points in place of one, which by itself changed their energies by up to 0.02 eV, except that a state with a trapped or a widely spread carrier kept one, and takes that change from a state without it. DD-RSH-CAM wasn't run in that cell, and its energies at those charges are given the same changes. Any other charge takes the change of the nearest one that was repeated.", "As the Fermi level rises through the gap, the defect's charge goes from +1 to 0, then −1. (+1/0) lies 0.37 eV above the valence-band top and 1.04 eV below the conduction-band bottom. (0/−1) lies 0.50 eV above the valence-band top and 0.91 eV below the conduction-band bottom.", "Counting from the valence-band top, the study from r²SCAN+rVV10's energies, in HSE06's gap of 1.5 eV, has (0/−1) at 0.49 eV. That puts (0/−1) 0.96 eV below HSE06's conduction-band bottom.", "At a charge of −1, it has 2 S at 2.77 to 3.28 Å, 3 Se at 2.83 to 3.41 Å and 2 Ge at 3.13 to 3.15 Å, where Ge had 2 S at 2.43 to 3.45 Å and 3 Se at 2.56 to 3.40 Å, and lies 0.3 Å off the site. At a charge of 0, with one unpaired electron, it has 1 S at 2.65 Å, 2 Se at 2.73 to 2.79 Å and 1 Ge at 3.21 Å, where Ge had 1 S at 2.43 Å, 2 Se at 2.56 Å and 1 Ge at 3.40 Å. At a charge of +1, it has 1 S at 2.57 Å and 2 Se at 2.68 to 2.72 Å, where Ge had 1 S at 2.43 Å and 2 Se at 2.56 Å.", "The defect's own relaxation in DD-RSH-CAM gained 0.02 eV at +1, 0.02 eV at 0 and 0.02 eV at −1.", "At a charge of 0 the defect can capture an electron from the conduction-band bottom, which frees 0.91 eV. The atoms then move, by 3.4 amu^½ Å in mass-weighted distance, and give 0.23 eV to phonons, so the emission peaks at 0.68 eV. Of that relaxation, 0.05 eV is the correction for the cell's size, mostly for the ions' polarisation beyond it. The motion and its forces are only those within the cell. By the forces that set off that motion, the phonons' mean energy is 22 meV, and so the Huang–Rhys factor is 10. That makes the band 0.17 eV wide at half its height in the cold, and 0.26 eV at 300 K. The two states' parabolas cross 0.51 eV up, which is the classical barrier to capture without light. Any error in DD-RSH-CAM's gap passes into these energies. Stiff modes rule the phonons' mean energy, so the Huang–Rhys factor is a lower bound. This hybrid's light, as it's calculated here, wasn't checked against measurement.", "The charge 0 is stable by only 0.07 eV, which is within this method's error, so it may not be stable at all."]}, "run_times": ["HSE06 single point, with a search for lower states, in our DFT code, 2 runs (64 atoms): 206 to 295 s each on 8 vCPUs (AMD EPYC, Intel Xeon).", "HSE06 relaxation, with a search for lower states, in our DFT code, 4 runs (64 atoms): 131 to 896 s each on 8 vCPUs (AMD EPYC, Intel Xeon).", "HSE06 band edges of the host in our DFT code (16 atoms): 18 s on 16 vCPUs (AMD EPYC).", "HSE06 relaxation of the host's own cell in our DFT code (16 atoms): 236 s on 8 vCPUs (Intel Xeon).", "HSE06 band edges of the host in our DFT code (16 atoms): 35 s on 8 vCPUs (AMD EPYC).", "DD-RSH-CAM single point, with a search for lower states, in our DFT code, 2 runs (64 atoms): 311 to 472 s each on 8 vCPUs (AMD EPYC, Intel Xeon).", "DD-RSH-CAM relaxation, with a search for lower states, in our DFT code, 4 runs (64 atoms): 286 to 1,043 s each on 8 vCPUs (AMD EPYC, Intel Xeon).", "DD-RSH-CAM band edges of the host in our DFT code (16 atoms): 32 s on 16 vCPUs (AMD EPYC).", "DD-RSH-CAM relaxation of the host's own cell in our DFT code (16 atoms): 495 s on 8 vCPUs (Intel Xeon).", "DD-RSH-CAM band edges of the host in our DFT code (16 atoms): 177 s on 8 vCPUs (Intel Xeon).", "HSE06 single point of a reference in our DFT code, 2 runs (1 to 2 atoms): 15 to 16 s each on 8 vCPUs (AMD EPYC).", "r²SCAN+rVV10 single point, with a search for lower states, in our DFT code, 3 runs (64 atoms): 124 to 353 s each on 8 vCPUs (Intel Xeon).", "r²SCAN+rVV10 single point of a reference in our DFT code, 2 runs (1 to 2 atoms): 3 s each on 8 vCPUs (AMD EPYC)."]}